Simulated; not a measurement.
{"formula": "Sr2NiPtZn6", "space_group": "Fm-3m", "property": "relaxed structure and formation energy", "method": {"name": "r²SCAN", "program": "dft", "known_error": "On alloys and other crystals with few anions or none in our tests, it missed measured formation enthalpies by 0.05 eV per atom and volumes by 1.5% on average. Its competing phases and elements may have used any of our builds. Put on one zero, their energies agreed within 0.13 meV per atom in nine of ten, but about one magnetic run in fifty ended in another state."}, "notes": ["A learned potential took the relaxation's first steps, and DFT finished it. No distortion of lower symmetry was looked for, except any that an order of spins or orbitals brings, so the crystal may be unstable against one.", "The values with spin–orbit coupling rest on a further run, with no atom moved. All the others leave it out.", "The hull is built from a list of measured and predicted phases of these elements, in the same method. Most of those were relaxed by a learned potential and then loosely by DFT, which in a few left the potential's cell as it was.", "In our tests the cohesive energies of 22 transition metals missed by 0.4 eV per atom on average, and a compound carries its elements' errors in proportion.", "The states at the Fermi level are averaged over about 0.1 eV.", "Our list of phases has no other structure of this formula, so none was compared."], "values": {"formation_energy_eV_per_atom": -0.336, "energy_above_hull_meV_per_atom": 79, "cohesive_energy_eV_per_atom": 2.61, "band_gap_eV": 0.0, "states_at_fermi_level_per_eV_per_atom": 0.31, "unenhanced_sommerfeld_coefficient_mJ_per_K2_per_mol_of_atoms": 0.73, "density_g_per_cm3": 6.48, "volume_Å3_per_atom": 21.03, "magnetic_order": "none", "formation_energy_with_spin_orbit_eV_per_atom": -0.334, "band_gap_with_spin_orbit_eV": 0.0, "states_at_fermi_level_with_spin_orbit_per_eV_per_atom": 0.31, "dimensions_of_bonding": 3, "is_polar": false, "nearest_neighbours_Å": {"Ni–Zn": 2.28, "Pt–Zn": 2.44, "Sr–Zn": 3.34}, "neighbours": {"Sr": "12 Zn at 3.34 Å [cuboctahedron]", "Ni": "6 Zn at 2.28 Å [octahedron]", "Pt": "6 Zn at 2.44 Å [octahedron]", "Zn": "1 Ni at 2.28 Å, 1 Pt at 2.44 Å (Ni–Zn–Pt 180°), 4 Zn at 3.22 Å and 4 Sr at 3.34 Å"}, "lowest_mixture_of_other_formulas": [{"formula": "SrZn5", "space_group": "Pnma", "share_of_atoms": 0.45, "formation_energy_eV_per_atom": -0.26, "structure_is_from": "the Materials Project"}, {"formula": "SrPtZn", "space_group": "P6_3/mmc", "share_of_atoms": 0.3, "formation_energy_eV_per_atom": -0.778, "structure_is_from": "Alexandria"}, {"formula": "SrNi2Zn3", "space_group": "Cmcm", "share_of_atoms": 0.15, "formation_energy_eV_per_atom": -0.267, "structure_is_from": "OQMD"}, {"formula": "NiZn", "space_group": "P4/mmm", "share_of_atoms": 0.1, "formation_energy_eV_per_atom": -0.254, "structure_is_from": "the Materials Project"}], "energy_above_that_mixture_meV_per_atom": 79}, "structure": {"cell": {"a": 9.44}, "sites": [["Sr", "8c", 0.25, 0.25, 0.25], ["Ni", "4a", 0, 0, 0], ["Pt", "4b", 0.5, 0.5, 0.5], ["Zn", "24e", 0.2411, 0, 0]], "relaxed_in": "r²SCAN", "before_relaxation": {"source": "a calculated one from the Alexandria database", "space_group": "Fm-3m", "cell": {"a": 9.573}, "sites": [["Sr", "8c", 0.25, 0.25, 0.25], ["Ni", "4a", 0, 0, 0], ["Pt", "4b", 0.5, 0.5, 0.5], ["Zn", "24e", 0.2416, 0, 0]]}}, "notes_on_the_results": {"notes": ["The formation energy is relative to fcc Sr (ferromagnetic in r²SCAN, unlike the real metal; the moments lower that metal by about 8 meV per Sr atom), ferromagnetic fcc Ni, fcc Pt and hcp Zn.", "No lower state came from starting with parallel or opposed spins."]}, "run_times": {"relaxation_and_ground_state": ["The learned potential PET-OMat, first guess at the structure, which DFT may not use (10 atoms): 8 s on 4 vCPUs (AMD EPYC).", "r²SCAN single point, 6 runs (10 atoms): from 4 s (6×6×6 k-mesh, light settings) to 15 s (4×4×4 k-mesh, spin-polarised) on 4 vCPUs, summing to 61 s.", "r²SCAN single point, 2 runs (20 atoms, 108 k-points, spin-polarised, light settings): 14 s each on 16 vCPUs (AMD EPYC).", "r²SCAN relaxation (10 atoms, 6×6×6 k-mesh, 5 steps): 9 s on 4 vCPUs (AMD EPYC).", "r²SCAN single point with band energies (10 atoms, 6×6×6 k-mesh, bands at 45 k-points): 14 s on 4 vCPUs (AMD EPYC).", "r²SCAN single point with density of states (10 atoms, 5×5×5 k-mesh, 10×10×10 k-mesh for the density of states): 15 s on 4 vCPUs (Intel Xeon).", "r²SCAN+SOC single point with density of states (10 atoms, 5×5×5 k-mesh, 10×10×10 k-mesh for the density of states): 36 s on 16 vCPUs (AMD EPYC).", "Together these used 24 vCPU-minutes."]}}